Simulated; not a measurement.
{"formula": "Tm6Ni2Ga", "space_group": "Immm", "property": "orbital make-up of the electronic states", "method": {"name": "r²SCAN, with Löwdin's projections of the states", "program": "our DFT code", "known_error": "In our tests on 61 crystals, our DFT code and VASP agreed within 0.05 eV on a centre and 1 point on a share nine times in ten, but another choice of orbitals often changes a share by 10 to 60% of itself, and typically moves a centre by 0.1 eV, or by 0.3 for an early metal's d and 0.7 for a metal's p."}, "notes": ["Our DFT code projects the states on free atoms' orbitals, made orthogonal by Löwdin's method, and our own script averages over energy, so counts and shares are approximate.", "A shell's centre is the mean energy of the middle 80% of its filled states, over all its element's atoms, and its marks are the means around their 10% and 90% points. Its count includes its share of the bonds, so a formally empty shell has one too.", "Energies are from the Fermi level, and states are counted down to −12 eV, or −17 for Tm 5d, Ga 4s and Ga 4p. A shell may have gaps between its marks, so its centre is a mean and needn't be a level. Weight in a distant band can pull a mark far out, and the centre too.", "Densities of states are of both spins, and are converged to about 5%, except beside narrow peaks and in dips. Those at the Fermi level are averaged over about 0.1 eV, so beside a steep edge they take in its tail.", "The rest of the states lies in shells that aren't named, such as most elements' outer s, or in no orbital, as between the atoms. Most metals' empty p shells aren't projected on, so their neighbours' counts and shares take in part of that weight.", "The d shell of Tm is wide enough to take in part of the neighbours' states, so its weight in the filled states and at the Fermi level can be too high.", "The remaining notes are on the crystal's structure and ground state.", "Tm is calculated as trivalent, with its 4f electrons held in the core, so their moment and levels are left out. Its PAW file is pslibrary's, regenerated with an added f projector that was set by agreement with VASP."], "values": {"filled_shells": {"Tm 5d": {"electrons_per_atom": 2.1, "centre_eV": -1.71, "lower_mark_eV": -3.8, "upper_mark_eV": -0.3}, "Ni 3d": {"electrons_per_atom": 8.8, "centre_eV": -2.21, "lower_mark_eV": -2.9, "upper_mark_eV": -1.4}, "Ga 4s": {"electrons_per_atom": 1.2, "centre_eV": -6.38, "lower_mark_eV": -7.2, "upper_mark_eV": -3.5}, "Ga 4p": {"electrons_per_atom": 2.6, "centre_eV": -1.94, "lower_mark_eV": -3.9, "upper_mark_eV": -0.6}}, "states_at_the_fermi_level_per_eV_per_atom": 0.74, "mean_states_per_eV_per_atom_in_ranges_from_the_fermi_level": {"−1.5 to 0 eV": 0.77, "−0.3 to 0 eV": 0.73, "0 to 0.3 eV": 0.72, "0 to 1.5 eV": 0.99}, "shares_at_the_fermi_level_percent": {"Tm 5d": 70, "Ni 3d": 11, "Ga 4p": 4, "the rest": 16}, "states_at_the_fermi_level_per_eV_per_atom_of_its_element": {"Tm 5d": 0.78, "Ni 3d": 0.35, "Ga 4s": 0.027, "Ga 4p": 0.26}}, "structure": {"cell": {"a": 9.12, "b": 9.38, "c": 9.688}, "sites": [["Tm", "8l", 0, 0.3026, 0.2354], ["Tm", "8m", 0.1943, 0, 0.1726], ["Tm", "8n", 0.2837, 0.3202, 0], ["Ni", "4g", 0, 0.151, 0], ["Ni", "4i", 0, 0, 0.3778], ["Ga", "2b", 0, 0.5, 0.5], ["Ga", "2d", 0.5, 0, 0.5]], "relaxed_in": "r²SCAN", "starting_structure": "a calculated one from the Materials Project"}, "ground_state": {"method": "r²SCAN", "program": "our DFT code", "energy_above_hull_meV_per_atom": 0, "magnetic_order_without_4f_moments": "none"}, "notes_on_the_results": {"notes": ["Within 1.5 eV of the Fermi level the density of states, per eV and atom and averaged over about 0.1 eV, is highest (1.39) at +1.35 eV. Within 1.5 eV of the Fermi level it is lowest (0.56) at −0.65 eV."]}, "run_times": {"this_property": ["Our DFT code, r²SCAN single point with density of states (18 atoms, 6×6×6 k-mesh, 10×10×10 k-mesh for the density of states): 94 s on 16 vCPUs (AMD EPYC)."]}}